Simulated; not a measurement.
{"material": "amorphous SiO₂/largely crystalline HfO₂ with an oxide layer of 50% Ta and 50% Zr, at 10.9×10¹⁴ cations/cm²", "family": "thinner and thicker dipole layers between amorphous silica and largely crystalline hafnia", "design": {"dopant": "Ta", "codopant": "Zr", "share": 50, "cations": 12}, "added_cations_1e14_per_cm2": {"Ta": 5.44, "Zr": 5.44}, "method": "Learned potentials made this structure. NEP89 quenched the two films, and PET-MAD relaxed them, and then, with every mass set to 25 u, melted the middle of the stack at 5000 K, held it at 3200 K for 4.5 ps, cooled it to 1400 K in 9 ps and then to 100 K, and relaxed it. r²SCAN at 500 eV (PAW, Γ point, dipole correction) then relaxed it for up to 12 steps, towards 0.12 eV/Å. Atoms tagged 0 stayed where the potentials put them, and those tagged 2 moved as one body. The undoped stacks' and crystalline oxides' values were calculated beforehand in the DFT code, with the same PAW files. A threshold shift is the vacuum step of a blank, which is the same stack with a layer of HfO₂, less this stack's. The blank's layer has as many cations as this one. What HSE06 adds to the blank is taken from a blank with eight. No cell was tested for whether bonds still join the silica to the hafnia.", "check_against_measurements": "At this dose the method failed its check. With La, Al and Y, mean shifts from the blank were 0.37 V off, where predicting no shift gives 0.29, though the three came out in the measured order. From the stack with no layer, which wasn't the check's zero, they were 0.20 V off. The measured values were interpolated or scaled from other doses, and the other elements and quantities are unchecked at this one. Measured with Ta alone, in other stacks: about +0.1 V from a cap of unknown dose (Sato et al., VLSI Symposium 2008). No measured shift was compared for Zr.", "limits": "There is no silicon channel, gate metal or fixed charge, and the layer was put at the interface by hand. The potentials have no explicit long-range electrostatics. PET-MAD's energies favour large dipoles more than r²SCAN's do, so it probably exaggerates differences between layers. The slab's free faces can set its gap. The melt's height is fixed by an assumed volume for each oxide, which the added thickness mostly repeats.", "note": "This is one small glass. Its step scatters from glass to glass by 0.6 to 1.2 V, depending on the layer, so only the mean of many is a prediction. A state's shares are as the DFT code divides it among the atoms, and another division would give other shares.", "zero_of_the_shifts": "The blank only adds HfO₂ to HfO₂, which should shift nothing, yet its vacuum step lies 0.41 ± 0.05 V from that of the stack with no layer, for an unknown cause. So the zero of these shifts is unsure by about that much, and those from the blank were mostly more negative than the measured ones. This layer's mean shift is negative from the blank and positive from the stack with no layer, so the calculation doesn't show which way it moves a threshold.", "threshold_shift_of_all_cells_V": {"mean": -0.177, "standard_error": 0.065, "cells": 128, "mean_from_the_stack_with_no_layer": 0.232}, "r2SCAN": {"vacuum_step_hafnia_less_silica_eV": -1.776, "slab_gap_eV": 4.08, "highest_filled_state_shares": {"Si": 0.01, "O": 0.96, "Hf": 0.02, "Ta": 0.0, "Zr": 0.01}, "lowest_empty_state_shares": {"Si": 0.0, "O": 0.38, "Hf": 0.12, "Ta": 0.37, "Zr": 0.12}, "threshold_shift_V": 0.089, "largest_force_left_eV_per_angstrom": 0.118, "dopants": {"Ta": {"effective_coordination_number": 4.97, "oxygen_bond_angstrom": 1.932, "share_of_its_oxygens_on_Si": 0.23, "share_of_its_oxygens_on_Hf": 0.57}, "Zr": {"effective_coordination_number": 4.86, "oxygen_bond_angstrom": 2.053, "share_of_its_oxygens_on_Si": 0.26, "share_of_its_oxygens_on_Hf": 0.35}}, "Si_O_Si_bridges": 42, "oxygens_on_one_Si": 12, "O_O_bonds": 0}, "structure_from_the_learned_potentials": {"cell_angstrom": [10.5, 10.5, 31.0], "elements": "Si O Si O O O O O O Si O O O O Si Si O Si O Si O O O O Si O Si Si O O Si O O Si Si Si O O O Si O Si O O O Si Si Si Si O O O O O O O O O O O Si Si O O Si O O Si O O O O Hf O O O O O O O O O O O Hf Hf Hf O Hf O O O O O Hf Hf O O Hf O Hf O O O Hf O O O O Hf Hf O O Hf O O O O Hf Hf O O Hf Hf O O Hf O O Hf O O O Hf Hf O O O Hf O Hf O Hf O O O O O O O Ta O O O O O O O O O O O O Ta Zr Zr O O Zr O O O Ta Ta O Zr Ta O Zr O Ta O Zr", "tags": "111010101100101011100001100001100000100110101101111001101110001000011100111121222112111212221112212122221211222122212111211211122111122112212222111111111111111111111111111111111111111", "positions_angstrom": [[6.762, 7.36, 13.326], [0.515, 0.578, 10.27], [0.872, 0.021, 13.996], [9.895, 1.526, 6.195], [4.9, 4.322, 12.371], [2.95, 8.216, 5.473], [3.594, 5.778, 15.959], [3.954, 6.67, 8.898], [0.915, 3.119, 10.91], [0.102, 2.152, 9.881], [7.539, 0.433, 5.427], [5.524, 9.154, 5.398], [1.962, 7.57, 11.546], [8.316, 4.594, 7.839], [4.525, 9.266, 13.898], [4.426, 3.384, 8.721], [3.987, 9.741, 12.446], [7.144, 5.02, 8.921], [3.001, 0.879, 10.766], [0.412, 2.685, 6.738], [1.203, 8.597, 7.384], [1.874, 0.763, 8.363], [1.94, 2.366, 6.322], [7.02, 6.658, 9.209], [6.829, 8.0, 10.191], [10.326, 4.081, 6.173], [7.068, 9.426, 5.868], [8.041, 10.284, 8.468], [0.317, 2.795, 8.367], [5.28, 8.497, 10.103], [3.347, 0.714, 12.317], [9.375, 7.399, 7.419], [2.1, 6.208, 6.968], [9.219, 7.242, 5.801], [4.06, 9.236, 6.128], [2.875, 1.327, 7.173], [2.039, 0.882, 13.261], [3.12, 4.274, 8.393], [8.546, 5.795, 5.476], [8.115, 3.156, 11.226], [6.038, 8.735, 13.818], [1.636, 7.568, 6.195], [7.689, 9.405, 9.852], [5.764, 4.244, 8.368], [7.644, 4.441, 10.353], [5.198, 2.926, 11.713], [8.265, 1.59, 6.304], [4.026, 8.299, 9.131], [0.792, 6.941, 10.586], [4.582, 2.906, 10.23], [9.02, 2.188, 10.28], [0.289, 7.352, 5.268], [3.415, 0.221, 6.129], [10.443, 6.105, 11.684], [2.679, 9.091, 9.65], [9.588, 9.929, 8.132], [7.1, 7.523, 11.731], [6.751, 2.423, 11.682], [4.565, 0.082, 14.811], [7.849, 1.303, 7.882], [10.303, 8.498, 8.182], [2.657, 5.803, 8.442], [1.47, 5.929, 9.527], [7.112, 9.356, 7.5], [8.732, 4.411, 6.295], [4.313, 8.902, 7.679], [8.168, 8.371, 5.267], [2.013, 0.08, 9.801], [0.459, 9.649, 18.258], [10.475, 8.041, 9.733], [4.19, 2.051, 7.818], [7.878, 3.098, 5.802], [2.427, 2.675, 21.838], [7.714, 7.968, 21.976], [3.79, 8.596, 21.621], [8.692, 4.566, 15.53], [0.714, 4.298, 25.732], [4.252, 6.088, 22.046], [4.216, 4.298, 25.732], [0.715, 9.547, 25.733], [9.467, 1.889, 23.723], [0.817, 6.62, 19.718], [0.417, 3.265, 21.785], [7.716, 9.546, 25.732], [2.51, 2.814, 18.434], [9.615, 7.576, 21.552], [5.75, 7.703, 21.609], [4.217, 9.547, 25.732], [2.529, 10.154, 21.105], [5.966, 9.864, 23.913], [5.964, 1.891, 23.723], [9.467, 9.864, 23.912], [0.735, 6.054, 22.123], [0.824, 3.806, 18.48], [0.006, 7.629, 18.173], [2.465, 8.396, 25.303], [4.212, 7.107, 25.67], [10.009, 0.899, 13.932], [9.467, 3.147, 25.305], [0.87, 0.762, 22.031], [4.216, 5.732, 24.202], [7.718, 4.298, 25.733], [7.718, 7.105, 25.673], [4.217, 1.857, 25.679], [9.374, 1.831, 21.578], [2.465, 4.616, 23.914], [4.04, 0.78, 22.054], [8.955, 0.954, 19.798], [9.467, 4.611, 23.91], [5.966, 3.147, 25.306], [9.467, 8.396, 25.304], [6.064, 3.534, 19.981], [0.716, 7.105, 25.677], [4.217, 0.485, 24.207], [2.46, 7.142, 23.719], [7.791, 2.568, 17.726], [0.717, 1.856, 25.678], [7.912, 5.41, 18.424], [9.414, 3.888, 17.513], [5.989, 2.006, 21.574], [2.468, 1.894, 23.724], [7.778, 3.23, 21.698], [0.351, 4.744, 20.411], [2.466, 3.149, 25.307], [8.96, 5.67, 21.152], [1.121, 8.621, 21.398], [2.437, 7.016, 21.336], [5.967, 4.614, 23.914], [5.967, 7.14, 23.721], [4.442, 4.832, 20.266], [6.011, 8.657, 19.877], [0.437, 3.588, 14.171], [3.767, 9.101, 16.89], [7.717, 0.482, 24.205], [0.715, 5.734, 24.203], [3.94, 4.117, 18.452], [7.681, 0.766, 22.156], [7.716, 1.855, 25.675], [0.717, 0.484, 24.206], [7.359, 9.69, 17.97], [7.718, 5.731, 24.203], [9.469, 7.14, 23.721], [5.966, 8.397, 25.302], [2.467, 9.868, 23.915], [2.344, 5.49, 13.229], [3.15, 9.837, 19.2], [6.298, 6.082, 20.4], [7.486, 2.026, 14.727], [4.454, 1.826, 12.666], [10.307, 5.767, 17.128], [7.511, 0.963, 18.624], [9.26, 3.601, 19.658], [2.452, 1.713, 20.102], [2.55, 1.263, 17.256], [0.755, 9.058, 13.32], [5.632, 0.935, 17.306], [5.757, 6.231, 13.859], [1.25, 10.174, 15.537], [9.964, 2.389, 16.305], [3.352, 8.095, 14.215], [5.564, 7.606, 17.594], [2.393, 4.476, 20.703], [0.379, 6.722, 14.588], [2.004, 9.934, 17.246], [4.263, 4.997, 14.178], [5.074, 9.719, 18.325], [9.031, 3.527, 12.543], [3.553, 6.627, 19.543], [3.602, 6.959, 17.429], [1.761, 7.797, 17.197], [8.747, 7.64, 16.891], [6.052, 0.885, 19.851], [9.328, 2.559, 14.561], [1.778, 7.412, 13.417], [9.046, 7.992, 19.625], [5.635, 1.659, 15.415], [9.28, 6.365, 15.493], [4.696, 3.32, 15.166], [7.321, 7.572, 18.536], [4.374, 3.342, 21.784], [7.643, 4.593, 20.169], [8.142, 7.119, 14.161], [0.628, 4.34, 12.409]]}, "structure_after_r2SCAN": {"cell_angstrom": [10.5, 10.5, 31.0], "elements": "Si O Si O O O O O O Si O O O O Si Si O Si O Si O O O O Si O Si Si O O Si O O Si Si Si O O O Si O Si O O O Si Si Si Si O O O O O O O O O O O Si Si O O Si O O Si O O O O Hf O O O O O O O O O O O Hf Hf Hf O Hf O O O O O Hf Hf O O Hf O Hf O O O Hf O O O O Hf Hf O O Hf O O O O Hf Hf O O Hf Hf O O Hf O O Hf O O O Hf Hf O O O Hf O Hf O Hf O O O O O O O Ta O O O O O O O O O O O O Ta Zr Zr O O Zr O O O Ta Ta O Zr Ta O Zr O Ta O Zr", "tags": "111010101100101011100001100001100000100110101101111001101110001000011100111121222112111212221112212122221211222122212111211211122111122112212222111111111111111111111111111111111111111", "positions_angstrom": [[6.799, 7.388, 13.264], [0.518, 0.61, 10.282], [0.898, 0.173, 13.992], [9.895, 1.526, 6.195], [4.727, 4.366, 12.353], [2.95, 8.216, 5.473], [3.557, 5.936, 15.931], [3.954, 6.67, 8.898], [0.935, 3.156, 10.912], [0.106, 2.188, 9.894], [7.539, 0.433, 5.427], [5.524, 9.154, 5.398], [1.915, 7.636, 11.552], [8.316, 4.594, 7.839], [4.561, 9.317, 13.868], [4.426, 3.384, 8.721], [3.944, 9.784, 12.445], [7.138, 5.042, 8.9], [3.002, 0.931, 10.759], [0.412, 2.685, 6.738], [1.203, 8.597, 7.384], [1.874, 0.763, 8.363], [1.94, 2.366, 6.322], [6.999, 6.684, 9.147], [6.828, 8.007, 10.152], [10.326, 4.081, 6.173], [7.068, 9.426, 5.868], [8.041, 10.284, 8.468], [0.317, 2.795, 8.367], [5.277, 8.502, 10.106], [3.362, 0.779, 12.306], [9.375, 7.399, 7.419], [2.1, 6.208, 6.968], [9.219, 7.242, 5.801], [4.06, 9.236, 6.128], [2.875, 1.327, 7.173], [2.074, 1.028, 13.26], [3.12, 4.274, 8.393], [8.546, 5.795, 5.476], [8.139, 3.261, 11.246], [6.052, 8.76, 13.708], [1.636, 7.568, 6.195], [7.677, 9.426, 9.851], [5.764, 4.244, 8.368], [7.661, 4.521, 10.347], [5.191, 2.999, 11.72], [8.265, 1.59, 6.304], [4.022, 8.304, 9.132], [0.778, 6.962, 10.586], [4.616, 2.903, 10.226], [9.028, 2.263, 10.315], [0.289, 7.352, 5.268], [3.415, 0.221, 6.129], [10.419, 6.118, 11.662], [2.686, 9.115, 9.664], [9.588, 9.929, 8.132], [7.13, 7.496, 11.672], [6.766, 2.583, 11.751], [4.653, 0.115, 14.796], [7.849, 1.303, 7.882], [10.303, 8.498, 8.182], [2.657, 5.803, 8.442], [1.483, 5.954, 9.541], [7.112, 9.356, 7.5], [8.732, 4.411, 6.295], [4.313, 8.902, 7.679], [8.168, 8.371, 5.267], [2.015, 0.106, 9.809], [0.455, 9.893, 18.256], [10.464, 8.058, 9.733], [4.19, 2.051, 7.818], [7.878, 3.098, 5.802], [2.349, 3.03, 21.819], [7.637, 8.302, 21.934], [3.723, 8.956, 21.585], [8.745, 4.736, 15.506], [0.631, 4.683, 25.713], [4.169, 6.449, 22.044], [4.133, 4.683, 25.713], [0.632, 9.932, 25.714], [9.384, 2.274, 23.704], [0.801, 6.918, 19.696], [0.341, 3.622, 21.789], [7.633, 9.931, 25.713], [2.474, 3.099, 18.365], [9.533, 7.905, 21.52], [5.669, 8.037, 21.579], [4.134, 9.932, 25.714], [2.468, 10.501, 21.067], [5.883, 10.249, 23.894], [5.881, 2.276, 23.704], [9.384, 10.248, 23.893], [0.64, 6.428, 22.108], [0.772, 4.03, 18.497], [-0.007, 7.891, 18.152], [2.382, 8.781, 25.284], [4.129, 7.492, 25.651], [10.031, 1.048, 13.939], [9.384, 3.532, 25.286], [0.813, 1.132, 22.0], [4.133, 6.117, 24.183], [7.635, 4.682, 25.714], [7.635, 7.49, 25.654], [4.134, 2.242, 25.661], [9.298, 2.195, 21.539], [2.382, 5.001, 23.895], [3.964, 1.142, 22.033], [8.9, 1.247, 19.786], [9.384, 4.996, 23.891], [5.883, 3.531, 25.287], [9.384, 8.781, 25.285], [5.967, 3.829, 19.942], [0.633, 7.49, 25.658], [4.134, 0.87, 24.188], [2.377, 7.527, 23.7], [7.716, 2.866, 17.754], [0.634, 2.241, 25.66], [7.817, 5.696, 18.401], [9.384, 4.089, 17.516], [5.905, 2.335, 21.543], [2.385, 2.279, 23.706], [7.685, 3.578, 21.684], [0.278, 5.072, 20.401], [2.383, 3.533, 25.288], [8.903, 5.997, 21.098], [1.056, 8.972, 21.332], [2.362, 7.356, 21.318], [5.884, 4.999, 23.896], [5.884, 7.525, 23.702], [4.366, 5.154, 20.283], [5.964, 8.896, 19.808], [0.483, 3.684, 14.19], [3.742, 9.296, 16.898], [7.634, 0.867, 24.186], [0.632, 6.118, 24.184], [3.817, 4.507, 18.449], [7.606, 1.131, 22.133], [7.633, 2.24, 25.656], [0.634, 0.869, 24.187], [7.326, 9.948, 17.933], [7.635, 6.116, 24.184], [9.386, 7.524, 23.702], [5.883, 8.782, 25.284], [2.384, 10.253, 23.897], [2.328, 5.613, 13.238], [3.133, 10.177, 19.172], [6.23, 6.346, 20.491], [7.494, 2.183, 14.726], [4.528, 1.832, 12.66], [10.243, 5.983, 17.176], [7.463, 1.229, 18.6], [9.196, 3.894, 19.674], [2.418, 2.074, 20.065], [2.528, 1.516, 17.226], [0.817, 9.202, 13.331], [5.619, 1.162, 17.254], [5.846, 6.226, 13.817], [1.278, 10.364, 15.536], [9.916, 2.548, 16.348], [3.417, 8.141, 14.23], [5.536, 7.796, 17.54], [2.321, 4.86, 20.761], [0.413, 6.875, 14.614], [2.009, 10.173, 17.257], [4.247, 5.128, 14.181], [5.042, 9.956, 18.284], [9.06, 3.642, 12.557], [3.526, 6.968, 19.549], [3.587, 7.124, 17.421], [1.754, 8.009, 17.197], [8.755, 7.891, 16.83], [6.02, 1.18, 19.829], [9.344, 2.707, 14.578], [1.808, 7.532, 13.426], [9.002, 8.255, 19.569], [5.63, 1.782, 15.333], [9.297, 6.55, 15.482], [4.628, 3.413, 15.115], [7.307, 7.848, 18.442], [4.306, 3.69, 21.791], [7.551, 4.898, 20.148], [8.183, 7.242, 14.112], [0.669, 4.395, 12.406]]}, "run_times": ["melt and quench of 2 cells with the learned potential PET-MAD, 64 runs (183 atoms): 2,191 to 5,471 s each on 4 vCPUs (AMD EPYC, Intel Xeon).", "r²SCAN relaxation, 128 runs (183 atoms): 156 to 1,100 s each on 16 vCPUs (AMD EPYC, Intel Xeon).", "HSE06 single point, 4 runs (183 atoms): 549 to 808 s each on 16 vCPUs (AMD EPYC)."]}